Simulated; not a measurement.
{"material": "Ru(0001) on Pd₂Si(10−11) (Fe₂P structure)", "family": "metal films on silicides and a germanide", "design": {"metal": "Ru(0001)", "substrate": "Pd2Si(10-11)"}, "interface": "Ru(0001) on Pd₂Si(10−11) (Fe₂P structure)", "metal_structure": "hcp", "model": "A clean film on a clean face, at 0 K. It is strained to a common cell with at least six of its atoms to a layer, and never to a smaller one or a multiple of that, even where the two lattices match, so it usually meets the face at many different sites. The work of adhesion is the work to part them, or twice the metal's surface energy if that is less. The contact angle follows from it by the Young–Dupré equation.", "method": "r²SCAN+rVV10 with PAW at 450 eV, in the DFT code. The learned potential PET-MAD searched for the face's reconstruction and the film's placing, and DFT relaxed the lowest that it found, with the ceramic's lower half held and the film's outer layers rigid. There is no dipole correction. Each material's crystal and surface energy, and an insulator's band edges, were calculated once beforehand, and aren't among this design's timed runs.", "check_against_measurements": {"summary": "No measurement of wetting was found for these crystals, so the values are unchecked. On insulating oxides and halides, the same method's changes were 0.73 J/m² off, against 0.84 for predicting none.", "properties": {}}, "work_of_adhesion_J_per_m2": 3.48, "work_to_part_J_per_m2": 3.48, "work_to_part_before_sides_relax_J_per_m2": 4.22, "work_to_part_by_PET_MAD_J_per_m2": 2.84, "given_back_as_sides_relax_J_per_m2": {"film": 0.11, "ceramic": 0.63}, "contact_angle_degrees": 86, "metal_surface_energy_J_per_m2": 3.24, "ceramic_surface_energy_mean_of_both_faces_J_per_m2": 1.93, "first_layer_above_highest_ceramic_atom_angstrom": 1.85, "first_layer_to_nearest_ceramic_atom": {"Ru–Pd": {"least_angstrom": 2.52, "mean_angstrom": 2.73, "film_atoms": 13, "film_atoms_near_the_least": 11, "near_means_within_angstrom": 0.35}, "Ru–Si": {"least_angstrom": 2.34, "mean_angstrom": 2.82, "film_atoms": 13, "film_atoms_near_the_least": 7, "near_means_within_angstrom": 0.35}}, "in_the_top_angstrom_of_a_cell_of_the_bare_face": "2 Pd and 2 Si", "area_angstrom2": 85.1, "film_principal_strains": [0.0642, -0.0222], "angle_as_laid_between_film_shortest_in_plane_bond_and_face_shortest_repeat_degrees": 10.5, "k_mesh": [4, 2, 1], "crystals": ["Pd₂Si is indexed in P-62m, with a = 6.460 Å, c = 3.479 Å, as DFT relaxed it. It started from the Crystallography Open Database's entry 9017376, which PET-MAD relaxed first."], "structure_relaxed_by_PET_MAD": {"cell_angstrom": [[-4.493, 5.801, 0.0], [-10.181, -5.801, 0.0], [0.0, 0.0, 27.297]], "elements": ["Pd", "Pd", "Pd", "Pd", "Pd", "Pd", "Si", "Si", "Pd", "Pd", "Si", "Si", "Si", "Si", "Pd", "Pd", "Pd", "Pd", "Pd", "Pd", "Pd", "Pd", "Pd", "Pd", "Si", "Si", "Pd", "Pd", "Si", "Si", "Si", "Si", "Pd", "Pd", "Pd", "Pd", "Pd", "Pd", "Pd", "Pd", "Pd", "Pd", "Si", "Si", "Pd", "Pd", "Si", "Si", "Si", "Si", "Pd", "Pd", "Pd", "Pd", "Ru", "Ru", "Ru", "Ru", "Ru", "Ru", "Ru", "Ru", "Ru", "Ru", "Ru", "Ru", "Ru", "Ru", "Ru", "Ru", "Ru", "Ru", "Ru", "Ru", "Ru", "Ru", "Ru", "Ru", "Ru", "Ru", "Ru", "Ru", "Ru", "Ru", "Ru", "Ru", "Ru", "Ru", "Ru", "Ru", "Ru", "Ru", "Ru", "Ru", "Ru", "Ru", "Ru", "Ru", "Ru", "Ru", "Ru", "Ru", "Ru", "Ru", "Ru", "Ru"], "positions_angstrom": [[-10.584, -0.358, 5.5], [-3.247, -0.358, 5.5], [-5.583, 1.277, 5.825], [-8.427, -4.524, 5.825], [-11.185, -4.386, 6.166], [-8.341, 1.415, 6.166], [-9.874, -2.426, 6.376], [-7.03, 3.374, 6.376], [-12.352, -1.913, 6.878], [-5.015, -1.913, 6.878], [-3.288, 1.673, 6.707], [-10.625, 1.673, 6.707], [-14.265, -0.186, 7.255], [-6.928, -0.186, 7.255], [-4.877, 3.381, 7.457], [-7.721, -2.42, 7.457], [-9.458, -0.333, 8.05], [-2.121, -0.333, 8.05], [-4.834, 0.491, 8.306], [-12.172, 0.491, 8.306], [-10.018, -3.676, 8.591], [-7.174, 2.124, 8.591], [-2.618, 2.236, 9.062], [-9.955, 2.236, 9.062], [-11.46, -1.576, 9.264], [-4.123, -1.576, 9.264], [-3.982, 4.714, 9.7], [-6.74, -1.212, 9.754], [-4.99, 2.436, 9.852], [-7.824, -3.365, 9.833], [-1.317, 0.584, 10.355], [-8.697, 0.498, 10.225], [-9.47, -1.744, 10.686], [-6.655, 4.06, 10.65], [-3.767, 0.602, 10.998], [-11.095, 0.546, 10.852], [-6.633, 1.137, 11.081], [-9.346, -4.544, 11.241], [-11.649, -3.291, 12.102], [-8.953, 2.579, 11.674], [-4.26, 3.188, 12.21], [-7.093, -3.474, 13.011], [-12.61, -1.139, 11.575], [-6.036, -1.294, 12.063], [-8.08, -0.796, 13.025], [-1.352, -0.198, 12.91], [-9.55, -3.053, 13.416], [-6.704, 3.287, 13.059], [-3.16, 1.27, 13.435], [-9.253, 1.322, 13.627], [-10.789, -0.771, 13.21], [-4.051, -1.028, 13.212], [-5.728, 1.158, 13.47], [-8.928, -5.901, 13.456], [-14.068, 4.17, 15.446], [-13.116, 1.584, 15.427], [-12.212, -1.287, 15.508], [-15.787, 1.907, 15.222], [-14.824, -0.841, 15.503], [-18.443, 2.363, 15.414], [-17.384, -0.35, 15.467], [-16.475, -2.893, 15.472], [-19.952, -0.075, 15.616], [-19.078, -2.577, 15.418], [-22.513, 0.515, 15.438], [-21.663, -2.084, 15.46], [-10.639, 0.937, 15.469], [-10.762, -0.632, 17.557], [-14.342, 2.519, 17.48], [-13.367, -0.13, 17.525], [-16.918, 2.898, 17.488], [-15.95, 0.342, 17.517], [-15.025, -2.387, 17.581], [-18.553, 0.766, 17.544], [-17.642, -1.96, 17.546], [-21.175, 1.225, 17.547], [-20.234, -1.605, 17.572], [-19.292, -4.202, 17.505], [-22.816, -1.042, 17.546], [-11.717, 2.115, 17.545], [-14.092, 4.131, 19.669], [-13.147, 1.454, 19.669], [-12.202, -1.223, 19.669], [-15.75, 1.9, 19.669], [-14.805, -0.777, 19.669], [-18.353, 2.346, 19.669], [-17.408, -0.331, 19.669], [-16.463, -3.008, 19.669], [-20.012, 0.115, 19.669], [-19.067, -2.562, 19.669], [-22.615, 0.562, 19.669], [-21.67, -2.116, 19.669], [-10.544, 1.008, 19.669], [-10.781, -0.628, 21.797], [-14.33, 2.495, 21.797], [-13.384, -0.182, 21.797], [-16.933, 2.941, 21.797], [-15.988, 0.264, 21.797], [-15.043, -2.413, 21.797], [-18.591, 0.71, 21.797], [-17.646, -1.967, 21.797], [-21.194, 1.156, 21.797], [-20.249, -1.521, 21.797], [-19.304, -4.198, 21.797], [-22.853, -1.075, 21.797], [-11.726, 2.049, 21.797]]}, "structure_relaxed_by_DFT": {"cell_angstrom": [[-4.493, 5.801, 0.0], [-10.181, -5.801, 0.0], [0.0, 0.0, 27.297]], "elements": ["Pd", "Pd", "Pd", "Pd", "Pd", "Pd", "Si", "Si", "Pd", "Pd", "Si", "Si", "Si", "Si", "Pd", "Pd", "Pd", "Pd", "Pd", "Pd", "Pd", "Pd", "Pd", "Pd", "Si", "Si", "Pd", "Pd", "Si", "Si", "Si", "Si", "Pd", "Pd", "Pd", "Pd", "Pd", "Pd", "Pd", "Pd", "Pd", "Pd", "Si", "Si", "Pd", "Pd", "Si", "Si", "Si", "Si", "Pd", "Pd", "Pd", "Pd", "Ru", "Ru", "Ru", "Ru", "Ru", "Ru", "Ru", "Ru", "Ru", "Ru", "Ru", "Ru", "Ru", "Ru", "Ru", "Ru", "Ru", "Ru", "Ru", "Ru", "Ru", "Ru", "Ru", "Ru", "Ru", "Ru", "Ru", "Ru", "Ru", "Ru", "Ru", "Ru", "Ru", "Ru", "Ru", "Ru", "Ru", "Ru", "Ru", "Ru", "Ru", "Ru", "Ru", "Ru", "Ru", "Ru", "Ru", "Ru", "Ru", "Ru", "Ru", "Ru"], "positions_angstrom": [[-10.584, -0.358, 5.5], [-3.247, -0.358, 5.5], [-5.583, 1.277, 5.825], [-8.427, -4.524, 5.825], [-11.185, -4.386, 6.166], [-8.341, 1.415, 6.166], [-9.874, -2.426, 6.376], [-7.03, 3.374, 6.376], [-12.352, -1.913, 6.878], [-5.015, -1.913, 6.878], [-3.288, 1.673, 6.707], [-10.625, 1.673, 6.707], [-14.265, -0.186, 7.255], [-6.928, -0.186, 7.255], [-4.877, 3.381, 7.457], [-7.721, -2.42, 7.457], [-9.458, -0.333, 8.05], [-2.121, -0.333, 8.05], [-4.834, 0.491, 8.306], [-12.172, 0.491, 8.306], [-10.018, -3.676, 8.591], [-7.174, 2.124, 8.591], [-2.618, 2.236, 9.062], [-9.955, 2.236, 9.062], [-11.46, -1.576, 9.264], [-4.123, -1.576, 9.264], [-4.043, 4.763, 9.66], [-6.78, -1.21, 9.712], [-5.007, 2.441, 9.844], [-7.834, -3.361, 9.804], [-1.309, 0.597, 10.326], [-8.679, 0.516, 10.2], [-9.458, -1.729, 10.651], [-6.658, 4.049, 10.666], [-3.74, 0.634, 10.976], [-11.068, 0.579, 10.845], [-6.602, 1.068, 11.066], [-9.323, -4.52, 11.25], [-11.631, -3.202, 11.968], [-8.89, 2.604, 11.66], [-4.25, 3.266, 12.138], [-7.046, -3.482, 12.994], [-12.63, -1.072, 11.486], [-6.046, -1.377, 12.014], [-8.056, -0.817, 12.995], [-1.356, -0.087, 12.828], [-9.518, -3.027, 13.325], [-6.676, 3.463, 13.168], [-3.14, 1.377, 13.361], [-9.261, 1.285, 13.55], [-10.794, -0.769, 13.158], [-4.092, -0.931, 13.147], [-5.662, 1.306, 13.41], [-8.923, -5.963, 13.421], [-14.097, 4.133, 15.395], [-13.128, 1.556, 15.38], [-12.219, -1.302, 15.453], [-15.798, 1.855, 15.243], [-14.864, -0.848, 15.431], [-18.44, 2.312, 15.415], [-17.408, -0.36, 15.401], [-16.491, -2.956, 15.471], [-19.985, -0.054, 15.508], [-19.088, -2.561, 15.347], [-22.548, 0.512, 15.39], [-21.697, -2.102, 15.399], [-10.65, 0.921, 15.418], [-10.782, -0.647, 17.48], [-14.349, 2.505, 17.432], [-13.39, -0.153, 17.444], [-16.93, 2.911, 17.428], [-15.975, 0.303, 17.448], [-15.047, -2.374, 17.507], [-18.586, 0.709, 17.479], [-17.668, -1.948, 17.475], [-21.197, 1.176, 17.485], [-20.257, -1.569, 17.475], [-19.308, -4.211, 17.446], [-22.844, -1.047, 17.47], [-11.733, 2.099, 17.47], [-14.109, 4.117, 19.554], [-13.164, 1.44, 19.554], [-12.219, -1.237, 19.554], [-15.767, 1.886, 19.554], [-14.822, -0.791, 19.554], [-18.37, 2.332, 19.554], [-17.425, -0.345, 19.554], [-16.48, -3.022, 19.554], [-20.028, 0.101, 19.554], [-19.084, -2.576, 19.554], [-22.632, 0.548, 19.554], [-21.687, -2.13, 19.554], [-10.56, 0.994, 19.554], [-10.798, -0.642, 21.682], [-14.346, 2.481, 21.682], [-13.401, -0.196, 21.682], [-16.95, 2.927, 21.682], [-16.005, 0.25, 21.682], [-15.06, -2.427, 21.682], [-18.608, 0.696, 21.682], [-17.663, -1.981, 21.682], [-21.211, 1.142, 21.682], [-20.266, -1.535, 21.682], [-19.321, -4.212, 21.682], [-22.87, -1.089, 21.682], [-11.743, 2.035, 21.682]]}, "run_times": ["search of a film's placings with PET-MAD (106 atoms): 106 s on 16 vCPUs (AMD EPYC).", "r²SCAN+rVV10 relaxation of a slab, 6 runs (52 to 106 atoms): 65 to 1,027 s each on 16 vCPUs (AMD EPYC)."]}